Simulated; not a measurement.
{"material": "amorphous La₀.₇Al₀.₃O₀.₉₁N₀.₃₉ on Ge", "family": "amorphous insulators on silicon, germanium and other cubic channels", "design": {"channel": "Ge", "host": "La", "guest": "Al", "share": 0.3, "nitrogen": 0.3}, "what": "one cell of amorphous La₀.₇Al₀.₃O₀.₉₁N₀.₃₉", "formula": "Al13La30N17O39", "method": "Quenched from the melt with the learned potential PET-MAD, which also gave the vibrations, and relaxed with its cell in r²SCAN (our DFT code). The gap with vibrations is from one snapshot, so its difference from the gap at rest is noisy. A gap is at Γ. It passes over one filled level for every 20 anions, and up to as many empty ones that are spread over fewer than ten atoms. The optical permittivity is from r²SCAN in VASP.", "check_against_measurements": {"summary": "This method failed its check, against internal photoemission from one group on 12 channels and photoemission from seven groups on silicon. Between channels, a change in the insulator's conduction edge over the channel's valence edge was 0.68 eV off (root mean square), where 0.5 was allowed and predicting no change gives 0.70. A change of insulator was 0.69 eV off for electrons, against 0.64, and 0.87 for holes, against 0.92. Without silica, both were about twice as far off as predicting no change. Against internal photoemission, the conduction edges of insulators other than silica lay 0.5 eV too low on silicon, on average, and 0.5 eV too high on germanium. Barriers for holes were 0.7 eV too high on average, and Al₂O₃'s and HfO₂'s on silicon 0.9 to 2.3 eV too high. Nine of the alloy channels weren't compared, SiGe among them. The channel's gap, which the barrier for electrons subtracts, is unchecked, as are the density, the permittivity and the bonds.", "properties": {}}, "caveats": ["By our own rule, a cell is partly crystallised if its cations' strongest Bragg peak is over half a perfect crystal's. Glassy ones have 0.15 to 0.4 of it, and some lie between.", "The hybrid's gaps of these glasses can miss those of real films by about 2 eV either way. Silica's is 9.9 eV against a measured 8.9 (Afanas'ev and Stesmans, 2000)."], "quench_ps": 13.8, "partly_crystallised": false, "density_g_cm3": 5.317, "optical_permittivity_zz": 4.42, "gap_ev": {"r2scan": 2.469, "hse06": 3.24, "dielectric_dependent_pbe0": 3.795, "dielectric_dependent_pbe0_with_vibrations": 3.603}, "cations": {"Al": {"anions_around": 4.0, "median_bond_angstrom": 1.818}, "La": {"anions_around": 6.0, "median_bond_angstrom": 2.494}}, "largest_force_left_ev_angstrom": 0.05, "structure_from_learned_potential": {"lattice_angstrom": [[11.845, 0.0, 0.0], [0.0, 11.845, 0.0], [0.0, 0.0, 11.845]], "sites_fractional": [["O", 0.4407, 0.8015, 0.6009], ["Al", 0.6863, 0.9375, 0.398], ["La", 0.7646, 0.0275, 0.9093], ["Al", 0.9829, 0.2239, 0.4257], ["O", 0.9192, 0.9077, 0.89], ["O", 0.8013, 0.8908, 0.4899], ["La", 0.236, 0.3362, 0.463], ["Al", 0.5262, 0.1526, 0.8061], ["Al", 0.1437, 0.4888, 0.9623], ["La", 0.4445, 0.6283, 0.0186], ["O", 0.6096, 0.0328, 0.493], ["N", 0.7358, 0.7274, 0.9922], ["La", 0.3166, 0.3036, 0.8598], ["La", 0.1844, 0.7402, 0.8428], ["O", 0.3507, 0.1602, 0.4958], ["O", 0.8514, 0.4684, 0.1683], ["O", 0.3828, 0.7321, 0.8652], ["O", 0.7734, 0.4674, 0.3971], ["La", 0.9663, 0.4986, 0.3131], ["N", 0.9408, 0.0676, 0.6659], ["La", 0.6494, 0.8441, 0.1533], ["Al", 0.6941, 0.5761, 0.9778], ["O", 0.6138, 0.8843, 0.8467], ["O", 0.1242, 0.8386, 0.0298], ["N", 0.6742, 0.3091, 0.59], ["La", 0.0266, 0.2517, 0.7013], ["O", 0.8702, 0.3016, 0.8111], ["La", 0.688, 0.393, 0.7767], ["O", 0.7982, 0.5045, 0.6344], ["La", 0.4473, 0.762, 0.4003], ["N", 0.3993, 0.5898, 0.2676], ["O", 0.5273, 0.5881, 0.5048], ["La", 0.952, 0.8356, 0.3589], ["O", 0.0932, 0.4656, 0.5927], ["La", 0.739, 0.6638, 0.5005], ["N", 0.5917, 0.5998, 0.8521], ["N", 0.6329, 0.7959, 0.3591], ["La", 0.4603, 0.0891, 0.3519], ["O", 0.4445, 0.8144, 0.0902], ["La", 0.5752, 0.9235, 0.6543], ["N", 0.4448, 0.0614, 0.7144], ["La", 0.4135, 0.9304, 0.9108], ["La", 0.9111, 0.8607, 0.6851], ["O", 0.7323, 0.7562, 0.7047], ["La", 0.1202, 0.6725, 0.5333], ["N", 0.2335, 0.9282, 0.8112], ["Al", 0.6291, 0.1253, 0.1494], ["O", 0.3043, 0.2735, 0.0562], ["O", 0.9794, 0.2758, 0.289], ["Al", 0.2055, 0.4788, 0.6883], ["O", 0.4543, 0.1406, 0.9356], ["N", 0.0253, 0.7057, 0.7067], ["La", 0.2639, 0.0376, 0.6482], ["N", 0.4419, 0.3652, 0.3903], ["O", 0.607, 0.5078, 0.0836], ["N", 0.7473, 0.2277, 0.123], ["O", 0.8733, 0.8778, 0.1775], ["N", 0.2806, 0.0336, 0.0742], ["N", 0.491, 0.1915, 0.1794], ["Al", 0.7822, 0.3979, 0.5288], ["N", 0.1042, 0.1786, 0.5117], ["N", 0.9288, 0.6634, 0.4313], ["O", 0.803, 0.4939, 0.9173], ["O", 0.1867, 0.1742, 0.7911], ["O", 0.8965, 0.3006, 0.5188], ["La", 0.9361, 0.762, 0.0248], ["La", 0.8868, 0.3341, 0.0126], ["La", 0.9463, 0.5421, 0.7661], ["La", 0.1354, 0.2481, 0.16], ["N", 0.201, 0.4188, 0.2751], ["Al", 0.3884, 0.147, 0.0706], ["La", 0.2672, 0.8628, 0.1706], ["O", 0.0524, 0.6045, 0.9466], ["Al", 0.2461, 0.5696, 0.3082], ["O", 0.3174, 0.3864, 0.66], ["Al", 0.0185, 0.0456, 0.5313], ["O", 0.508, 0.3008, 0.7849], ["Al", 0.6711, 0.7427, 0.8457], ["La", 0.7681, 0.136, 0.5803], ["O", 0.6367, 0.0147, 0.0452], ["La", 0.6863, 0.3946, 0.2275], ["N", 0.6776, 0.0293, 0.2703], ["O", 0.6701, 0.1214, 0.7729], ["O", 0.9216, 0.0838, 0.4155], ["O", 0.1445, 0.6801, 0.3064], ["O", 0.3631, 0.9246, 0.3312], ["O", 0.2884, 0.5577, 0.4597], ["La", 0.4504, 0.6319, 0.699], ["O", 0.9903, 0.1469, 0.06], ["O", 0.1413, 0.433, 0.8166], ["O", 0.2905, 0.5062, 0.9822], ["La", 0.8685, 0.0903, 0.2148], ["La", 0.3957, 0.3921, 0.1919], ["Al", 0.433, 0.5166, 0.4128], ["O", 0.064, 0.9038, 0.5162], ["La", 0.1146, 0.0211, 0.9366], ["O", 0.2537, 0.6169, 0.694], ["O", 0.0781, 0.3798, 0.0365], ["La", 0.4816, 0.2806, 0.5782]]}, "structure_after_r2scan": {"lattice_angstrom": [[12.097, 0.235, 0.093], [0.235, 11.844, -0.2], [0.093, -0.2, 11.736]], "sites_fractional": [["O", 0.4323, 0.8204, 0.5813], ["Al", 0.6748, 0.9595, 0.3956], ["La", 0.8153, 0.0879, 0.8995], ["Al", 0.9917, 0.213, 0.4285], ["O", 0.9302, 0.9211, 0.8876], ["O", 0.777, 0.9261, 0.5049], ["La", 0.24, 0.3235, 0.4632], ["Al", 0.5328, 0.1385, 0.8069], ["Al", 0.1465, 0.4895, 0.9631], ["La", 0.4417, 0.6251, 0.0291], ["O", 0.5924, 0.0604, 0.4883], ["N", 0.7348, 0.7388, 0.9742], ["La", 0.3178, 0.2961, 0.8492], ["La", 0.1775, 0.7341, 0.848], ["O", 0.3483, 0.1567, 0.4888], ["O", 0.8568, 0.486, 0.1867], ["O", 0.3653, 0.7218, 0.8831], ["O", 0.7752, 0.4703, 0.4138], ["La", 0.9681, 0.5018, 0.3352], ["N", 0.9421, 0.0688, 0.674], ["La", 0.6582, 0.8661, 0.1383], ["Al", 0.6974, 0.5869, 0.973], ["O", 0.5513, 0.829, 0.8056], ["O", 0.1209, 0.8463, 0.0301], ["N", 0.6786, 0.3085, 0.595], ["La", 0.0271, 0.2497, 0.7053], ["O", 0.8577, 0.2746, 0.8315], ["La", 0.6828, 0.3959, 0.7846], ["O", 0.8024, 0.4986, 0.6458], ["La", 0.4544, 0.76, 0.3824], ["N", 0.3927, 0.5804, 0.2709], ["O", 0.5185, 0.5941, 0.5015], ["La", 0.9161, 0.8445, 0.3705], ["O", 0.0945, 0.4668, 0.594], ["La", 0.7332, 0.6538, 0.5153], ["N", 0.5972, 0.5911, 0.8447], ["N", 0.634, 0.8155, 0.3534], ["La", 0.4528, 0.0817, 0.3395], ["O", 0.4511, 0.8172, 0.0977], ["La", 0.5784, 0.9264, 0.6393], ["N", 0.4419, 0.0631, 0.7103], ["La", 0.4024, 0.9216, 0.8986], ["La", 0.9069, 0.8612, 0.691], ["O", 0.7368, 0.7577, 0.6999], ["La", 0.1175, 0.677, 0.5337], ["N", 0.2318, 0.9185, 0.8006], ["Al", 0.638, 0.1423, 0.1487], ["O", 0.3138, 0.2717, 0.0468], ["O", 0.9942, 0.264, 0.2919], ["Al", 0.2113, 0.479, 0.6829], ["O", 0.4637, 0.1169, 0.9359], ["N", 0.0216, 0.7059, 0.7143], ["La", 0.2746, 0.0263, 0.6338], ["N", 0.4486, 0.3582, 0.3948], ["O", 0.6183, 0.5316, 0.0866], ["N", 0.7446, 0.2549, 0.1413], ["O", 0.8712, 0.8768, 0.1785], ["N", 0.2743, 0.0432, 0.0767], ["N", 0.4901, 0.1789, 0.1721], ["Al", 0.7864, 0.3919, 0.5381], ["N", 0.106, 0.166, 0.5207], ["N", 0.9143, 0.6739, 0.4502], ["O", 0.8078, 0.4971, 0.919], ["O", 0.183, 0.1724, 0.7919], ["O", 0.9027, 0.2966, 0.5206], ["La", 0.9352, 0.7735, 0.0179], ["La", 0.8892, 0.3539, 0.0288], ["La", 0.9529, 0.5433, 0.7654], ["La", 0.1438, 0.248, 0.1501], ["N", 0.2185, 0.3931, 0.2713], ["Al", 0.3902, 0.1413, 0.0643], ["La", 0.267, 0.8748, 0.1637], ["O", 0.0506, 0.6049, 0.9519], ["Al", 0.2449, 0.5466, 0.3115], ["O", 0.3173, 0.3748, 0.6563], ["Al", 0.0219, 0.0381, 0.5382], ["O", 0.5153, 0.2876, 0.7924], ["Al", 0.6637, 0.7347, 0.8322], ["La", 0.7743, 0.1319, 0.5785], ["O", 0.6893, 0.0393, 0.0389], ["La", 0.6861, 0.4252, 0.2401], ["N", 0.6828, 0.0447, 0.2687], ["O", 0.6702, 0.0902, 0.7641], ["O", 0.931, 0.0755, 0.416], ["O", 0.1233, 0.6328, 0.3206], ["O", 0.3466, 0.9211, 0.3343], ["O", 0.2827, 0.5408, 0.4627], ["La", 0.4459, 0.6617, 0.7013], ["O", 0.971, 0.1483, 0.0434], ["O", 0.1489, 0.4372, 0.8141], ["O", 0.2874, 0.5088, 0.9895], ["La", 0.8673, 0.1005, 0.2097], ["La", 0.4049, 0.3793, 0.1924], ["Al", 0.4274, 0.5107, 0.4199], ["O", 0.0536, 0.8914, 0.5179], ["La", 0.1148, 0.0222, 0.9262], ["O", 0.2569, 0.617, 0.6899], ["O", 0.0816, 0.3798, 0.0308], ["La", 0.493, 0.2626, 0.5743]]}, "run_times": ["r²SCAN and HSE06 on the channel's crystal in our DFT code (8 atoms): 44 s on 16 vCPUs (Intel Xeon).", "melt, quench and vibrations of the glass with PET-MAD, 6 runs (99 atoms): 1,739 to 2,345 s each on 4 vCPUs (AMD EPYC).", "r²SCAN relaxation of the glass in our DFT code, 6 runs (99 atoms): 188 to 431 s each on 16 vCPUs (AMD EPYC).", "levels of the glass in our DFT code, once with HSE06 and twice with dielectric-dependent PBE0, 6 runs (99 atoms): 230 to 363 s each on 16 vCPUs (AMD EPYC).", "melt and quench of the insulator on the channel with PET-MAD, 10 runs (224 atoms): 849 to 2,322 s each on 16 vCPUs (AMD EPYC).", "r²SCAN relaxation of the stack in our DFT code, 10 runs (224 atoms): 417 to 1,387 s each on 16 vCPUs (Intel Xeon)."]}